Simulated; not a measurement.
{"formula": "U3Ir3Sb4", "space_group": "I-43d", "property": "orbital make-up of the electronic states", "method": {"name": "r²SCAN, with Löwdin's projections of the states", "program": "our DFT code", "known_error": "In our tests on 61 crystals, our DFT code and VASP agreed within 0.05 eV on a centre and 1 point on a share nine times in ten, but another choice of orbitals often changes a share by 10 to 60% of itself, and typically moves a centre by 0.1 eV, or by 0.3 for an early metal's d and 0.7 for a metal's p."}, "notes": ["Our DFT code projects the states on free atoms' orbitals, made orthogonal by Löwdin's method, and our own script averages over energy, so counts and shares are approximate.", "A shell's centre is the mean energy of the middle 80% of its filled states, over all its element's atoms, and its marks are the means around their 10% and 90% points. Its count includes its share of the bonds, so a formally empty shell has one too.", "Energies are from the Fermi level, and states are counted down to −12 eV, or −17 for U 6d, Sb 5s and Sb 5p. A shell may have gaps between its marks, so its centre is a mean and needn't be a level. Weight in a distant band can pull a mark far out, and the centre too.", "In reality the 5f states of U are much changed by spin–orbit coupling and by correlation, which are left out, so their figures are only a rough guide.", "Densities of states are of both spins, and are converged to about 5%, except beside narrow peaks and in dips. Those at the Fermi level are averaged over about 0.1 eV, so beside a steep edge they take in its tail.", "The rest of the states lies in shells that aren't named, such as most elements' outer s, or in no orbital, as between the atoms. Most metals' empty p shells aren't projected on, so their neighbours' counts and shares take in part of that weight.", "The d shell of U is wide enough to take in part of the neighbours' states, so its weight in the filled states and at the Fermi level can be too high.", "These states are calculated without spin–orbit coupling, which would split Ir 5d and Sb 5p.", "The remaining notes are on the crystal's structure and ground state.", "A partly filled 5f shell has several states in r²SCAN, and a calculation can end in one that is up to 0.1 eV per atom above the lowest, with another gap and another ranking of the magnetic orders. In our tests, r²SCAN's volumes for metals with moments on uranium ran from 4% too small to 7% too large.", "DFT can miss strong correlation in the 5f bands of uranium, so the real states at the Fermi level may be quite different.", "r²SCAN can give a metal moments that are too large, or that the real one lacks, and can choose the wrong order."], "caution": "The crystal's structure or ground state is in some doubt; see the notes after the results.", "structure": {"cell": {"a": 9.683}, "sites": [["U", "12a", 0.375, 0, 0.25], ["Ir", "12b", 0.875, 0, 0.25], ["Sb", "16c", 0.0835, 0.0835, 0.0835]], "relaxed_in": "r²SCAN", "starting_structure": "a calculated one from the Materials Project"}, "values": {"filled_shells": {"U 6d": {"electrons_per_atom": 2.9, "centre_eV": -2.94, "lower_mark_eV": null, "upper_mark_eV": -0.4}, "U 5f": {"electrons_per_atom": 2.9, "centre_eV": -0.79, "lower_mark_eV": -2.8, "upper_mark_eV": -0.2}, "Ir 5d": {"electrons_per_atom": 8.0, "centre_eV": -2.94, "lower_mark_eV": -4.7, "upper_mark_eV": -1.1}, "Sb 5s": {"electrons_per_atom": 1.5, "centre_eV": -9.75, "lower_mark_eV": -10.8, "upper_mark_eV": -4.8}, "Sb 5p": {"electrons_per_atom": 3.2, "centre_eV": -3.31, "lower_mark_eV": -5.6, "upper_mark_eV": -0.6}}, "states_at_the_fermi_level_per_eV_per_atom": 0.85, "mean_states_per_eV_per_atom_in_ranges_from_the_fermi_level": {"−1.5 to 0 eV": 1.1, "−0.3 to 0 eV": 1.36, "0 to 0.3 eV": 0.86, "0 to 1.5 eV": 1.11}, "shares_at_the_fermi_level_percent": {"U 5f": 52, "U 6d": 15, "Sb 5p": 14, "Ir 5d": 14, "Sb 5s": 1, "the rest": 4}, "states_at_the_fermi_level_per_eV_per_atom_of_its_element": {"U 6d": 0.41, "U 5f": 1.49, "Ir 5d": 0.4, "Sb 5s": 0.02, "Sb 5p": 0.3}}, "ground_state": {"method": "r²SCAN", "program": "our DFT code", "energy_above_hull_meV_per_atom": 0, "magnetic_order": "ferrimagnetic", "kind_of_order_is_decided_in_this_method": false}, "notes_on_the_results": {"notes": ["Part of U 6d lies far down, among the s bands, which pull its lower mark down to −8.2 eV, so that isn't given as a value.", "Within 1.5 eV of the Fermi level the density of states, per eV and atom and averaged over about 0.1 eV, is highest (2.57) at +1.05 eV. It stays above half of that from +0.93 to +1.28 eV. Within 1.5 eV of the Fermi level it is lowest (0.25) at −1.20 eV.", "The remaining notes are on the crystal's structure and ground state.", "The ground state's moments on uranium are the spins alone, without the orbital moments that spin–orbit coupling brings. The real moments on uranium, and their order, may be quite different, and in many such metals they vanish.", "The magnetic order is undecided, since the lowest states are too close to rank with confidence.", "A distortion to a lower symmetry strains the crystal by up to 0.4% and shifts atoms by up to 0.04 Å, which is averaged out in the structure that is given.", "Spin–orbit coupling takes the ground state's density of states at the Fermi level from 0.85 to 0.62 per eV per atom. So large a change may come from a sharp peak, and is then unreliable."]}, "run_times": {"this_property": ["Our DFT code, r²SCAN single point with density of states (20 atoms, 5×5×5 k-mesh, 10×10×10 k-mesh for the density of states, spin-polarised): 14 min on 16 vCPUs (AMD EPYC)."]}}